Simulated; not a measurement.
{"title": "Oxidant's insertion, on hydroxylated α-Al₂O₃(0001), with 15.3 bridging OH per nm²: first AlMe₂(OiPr) monomer binds at O–H and loses Me as CH₄; and in this step O₃ enters the grafted atom's bond to Me", "sort": "oxidant's insertion", "process": "Steps of this sort occur in a co-reactant's half-cycle of atomic layer deposition. These molecules and this surface are one of many combinations that were calculated for comparison, and need not be a working process.", "equation": "O–AlMe(OiPr)* + O₃ → O–Al(OiPr)(OOOMe)*", "notation": "A star marks what is bound to the surface. The atoms before a grafted atom count the surface's hydrogens that its ligands have taken, and it may be bonded to more. Me is methyl and OiPr is isopropoxo.", "surface": "hydroxylated α-Al₂O₃(0001), with 15.3 bridging OH per nm², carrying the product of O–H* + AlMe₂(OiPr) → O–AlMe(OiPr)* + CH₄. Its Al atom is bonded to one O and one OH of the face's own", "molecules": ["AlMe₂(OiPr), isopropoxodimethylaluminium (DMAI)", "O₃, ozone"], "series": [{"series": "on several surfaces: first AlMe₂(OiPr) monomer binds at X–H and loses Me as CH₄; and in this step O₃ enters the grafted atom's bond to Me", "what_changes": "the surface", "here": "hydroxylated α-Al₂O₃(0001), with 15.3 bridging OH per nm²"}, {"series": "on hydroxylated α-Al₂O₃(0001), with 15.3 bridging OH per nm²: first a precursor of Al binds at O–H and loses Me as CH₄; and in this step O₃ enters the grafted atom's bond to Me", "what_changes": "the rest of the precursor", "here": "AlMe₂(OiPr) monomer"}], "method": {"slab": "The slab was cut from the bulk crystal, with 4 Al–O₃–Al layers, of which the lowest is held. Each outer Al was replaced by three H. Its back is bare and relaxed. The cell has r²SCAN+rVV10's own lattice constants. For this record DFT relaxed all but the 35 held atoms of the slab's 169 (Al₅₀C₄H₃₀O₈₅), in a periodic cell of 12.58 by 12.58 Å at 120° (1.37 nm²) that is 25 Å high.", "dft": "Plane-wave PAW DFT in our DFT code, with a cutoff of 540 eV (around which the plane waves fade out), the Γ point alone, Gaussian smearing of 0.01 eV and a dipole correction. Each gas is one molecule in a box, at the same cutoff. Structures were converged on r²SCAN+rVV10's own forces, to 0.03 eV/Å unless a doubt says otherwise, by our optimiser, in which a learned potential only chooses the next point. Each energy is then a single point with a search for lower electronic states, magnetic ones included. The values in HSE06-D3(BJ), rev-vdW-DF2, RPBE and ωB97M-V are such single points on r²SCAN+rVV10's structures, and not those methods' own minima or saddles. RPBE has no dispersion term, so can put a state that dispersion binds, as it does a large adsorbed molecule, far too high.", "search": "Paths were searched with the potential PET-MAD (PET-MAD-S 1.6, learned from r²SCAN without spin), with D3(BJ) added. From 1 choice of reacting atoms it relaxed 217 poses with the bonds half made, tried to climb from 29 of them to saddles, and drove the bonds from 20 other starts, and found 26 paths, repeats included. A second learned potential made 136 further searches for saddles and relaxed 200 poses of the adsorbed gas. The path that is given began as the second potential's proposal. 3 of the lowest paths were then tried in DFT. The record gives one that runs downhill from the gas if there is one, and otherwise the lowest, preferring those without side reactions. Each saddle has a negative curvature in DFT, and was followed down on both sides. A lower path, or another reaction altogether, may exist. Any barrier between the gas and the path's start wasn't searched for in DFT.", "zero_point_terms": "They are harmonic, from the vibrations of 14 atoms at and around the reacting bonds, with all the others held. Each is for r²SCAN+rVV10's own states, and needn't suit a method whose value is between others."}, "known_errors": ["This sort of step hasn't been checked against measurements. Where 17 of our saddles' energies from the gas were set against experiments, mostly for small molecules on silicon and metals, r²SCAN+rVV10 was off by 0.38 eV on average (70% of their mean size), and too low in 16. On the same structures the error was 0.30 eV (55%) in rev-vdW-DF2, 0.28 eV (51%) in RPBE.", "In 97 random steps of this kind, searched with one potential, a second search with twice the tries found a path more than 0.1 eV lower, or one with no barrier, in 16, where barriers averaged 0.9 eV. Three slower ones hadn't ended, and neither search can find a mechanism that wasn't among its routes.", "On our structures, mostly of non-metals, VASP's single points repeated 133 of r²SCAN+rVV10's barriers to 0.008 eV on average (1% of their mean size), and 159 reaction energies to 0.012 eV (1%). A finer k-mesh moved such values by under 0.01 eV on average (under 1%), and by 0.17 eV at most.", "Energies are electronic ones, extrapolated to no smearing, with no zero-point, thermal or entropy terms and no spin–orbit coupling. They hold for this slab and coverage, and the slab's size wasn't varied for this case."], "doubts": ["Ozone is partly a diradical, which one determinant describes poorly, so its barriers are less sure than the others'.", "Some of these results are doubtful; see the notes after them."], "reacting_bonds": {"site_and_mechanism": "with an end oxygen going to each atom", "bonds_to_form": ["Al154–O170", "C155–O172"], "bonds_to_break": ["Al154–C155"]}, "outcome": "One saddle was found on the path.", "values": [{"quantity": "barrier, for a later part of the step", "definition": "The energy of the saddle less that of the path's start.", "eV": {"r²SCAN+rVV10": 0.12, "HSE06-D3(BJ)": 0.16, "rev-vdW-DF2": 0.08, "RPBE": 0.12, "ωB97M-V": 0.15}, "agreement": "The slab's 4 methods with dispersion span 0.08 eV, or 67% of r²SCAN+rVV10's value.", "zero_point_term_to_add_eV": {"r²SCAN+rVV10": 0.0}}, {"quantity": "saddle's energy from the gas, for a later part of the step", "definition": "The energy of the saddle less that of the reactants apart. It's negative where the saddle lies below the gas's level.", "eV": {"r²SCAN+rVV10": -1.43, "HSE06-D3(BJ)": -1.12, "rev-vdW-DF2": -0.95, "RPBE": -0.36, "ωB97M-V": -1.21}, "agreement": "The slab's 4 methods with dispersion agree on the sign, and span 0.48 eV, or 34% of r²SCAN+rVV10's value. RPBE, without dispersion, has the same sign as r²SCAN+rVV10.", "zero_point_term_to_add_eV": {"r²SCAN+rVV10": -0.05}}, {"quantity": "reverse barrier, for a part of the step", "definition": "The energy of the saddle less that of the path's end.", "eV": {"r²SCAN+rVV10": 2.22, "HSE06-D3(BJ)": 2.39, "rev-vdW-DF2": 2.33, "RPBE": 2.04, "ωB97M-V": 2.67}, "agreement": "The slab's 4 methods with dispersion span 0.45 eV, or 20% of r²SCAN+rVV10's value.", "zero_point_term_to_add_eV": {"r²SCAN+rVV10": -0.23}}, {"quantity": "adsorption energy", "definition": "The energy of the adsorbed complex less that of the reactants apart. It's negative where the gas binds, before it reacts. Only places near the reacting sites were searched.", "eV": {"r²SCAN+rVV10": -0.47, "HSE06-D3(BJ)": -0.27, "rev-vdW-DF2": -0.45, "RPBE": 0.03}, "agreement": "The slab's 3 methods with dispersion agree on the sign, and span 0.20 eV, or 43% of r²SCAN+rVV10's value.", "zero_point_term_to_add_eV": {"r²SCAN+rVV10": 0.03}}, {"quantity": "reaction energy", "definition": "The energy of the path's end less that of the reactants apart. It's negative where the step releases energy. The product is the minimum in which this path ends, and may not be the lowest.", "eV": {"r²SCAN+rVV10": -3.65, "HSE06-D3(BJ)": -3.51, "rev-vdW-DF2": -3.28, "RPBE": -2.4, "ωB97M-V": -3.88}, "agreement": "The slab's 4 methods with dispersion agree on the sign, and span 0.60 eV, or 16% of r²SCAN+rVV10's value. RPBE, without dispersion, has the same sign as r²SCAN+rVV10.", "zero_point_term_to_add_eV": {"r²SCAN+rVV10": 0.18}}, {"quantity": "reaction energy to the lowest product found", "definition": "The same equation's energy, to the lowest product of a separate search over sites and conformers, which a learned potential proposed and DFT relaxed. No path to that product was calculated. This case's series take this value. Its route or site, before it relaxed: with an end oxygen going to each atom. In it Al154 is bonded to O121, O162, O170, O114 and O128; C155 is bonded to H157, H156, H158 and O172; O170 is bonded to O171 and Al154; O172 is bonded to C155 and O171.", "eV": {"r²SCAN+rVV10": -3.71, "HSE06-D3(BJ)": -3.61, "rev-vdW-DF2": -3.39, "RPBE": -2.68, "ωB97M-V": -3.91}, "agreement": "The slab's 4 methods with dispersion agree on the sign, and span 0.52 eV, or 14% of r²SCAN+rVV10's value. RPBE, without dispersion, has the same sign as r²SCAN+rVV10."}], "notes": ["No rate is given, since the barrier or the vibrations that were calculated don't support one.", "rev-vdW-DF2's values are less sure, since the program warned of the path's start and the saddle (changed order).", "RPBE's values are less sure, since the program warned of the path's start and the saddle (changed order)."], "states": {"about": "All of these are r²SCAN+rVV10's, unless a key names another method. An atom's number is its place in the cell, and a bonded neighbour is any atom within about 1.3 times the sum of the covalent radii, which at a saddle can be a mere contact. Energies count from the surface before the step, with any arriving gas far away. An imaginary wavenumber is from DFT's curvature along a direction that the optimiser's model gave, so its size is a lower limit. Stiff vibrations are the harmonic ones above 1300 cm⁻¹, of the atoms around the reacting bonds alone. Atoms' moments are Hirshfeld's. A slab's gap and edges are those of the whole thin slab at its k-points, surface states and underside included, so they aren't the material's own. Where a molecule has no bound empty level, its LUMO is a state of its box. The dipole is the whole cell's, and is positive where its positive end is on top.", "in_order": [{"state": "the surface before the step", "is": "a minimum", "lengths_Å": {"Al154–C155": 1.97}, "stiff_vibrations_per_cm": [1447, 1455, 2992, 3051, 3080, 3388, 3550], "bonded_neighbours_Å": {"Al154": "O121 1.77, O162 1.80, O114 1.90, O128 2.31, C155 1.97", "C155": "H156 1.09, H158 1.10, H157 1.10, Al154 1.97"}, "bader_charges_e": {"Al154": 2.53, "C155": -0.67}, "gap_eV": {"r²SCAN+rVV10": 4.88, "HSE06-D3(BJ)": 5.53}, "band_edges_from_the_vacuum_eV": {"r²SCAN+rVV10": {"highest_filled": -5.76, "lowest_empty": -0.88}, "HSE06-D3(BJ)": {"highest_filled": -6.45, "lowest_empty": -0.92}}, "dipole_e_Å": 0.45}, {"state": "the arriving gas", "is": "a molecule of O₃", "bonded_neighbours_Å": {"O170": "O171 1.27", "O172": "O171 1.27"}, "bader_charges_e": {"O170": -0.1, "O172": -0.1}, "moments_muB": {"molecule": 0.0, "O170": 0.34, "O172": -0.34}, "homo_lumo_gap_eV": {"r²SCAN+rVV10": 2.37, "HSE06-D3(BJ)": 4.42}}, {"state": "the adsorbed complex", "is": "a minimum off the path, the lowest that was found with the gas whole and none of the step's bonds parted, which may lie at another site", "energy_eV": -0.47, "lengths_Å": {"O170–O132": 2.52, "O170–H139": 2.31}, "stiff_vibrations_per_cm": [1444, 1449, 2988, 3051, 3078, 3390, 3555], "bonded_neighbours_Å": {"O132": "H147 0.98, Al106 1.82, Al104 1.93", "H139": "O118 0.96", "O170": "O171 1.27"}, "bader_charges_e": {"O132": -1.42, "H139": 0.58, "O170": -0.14, "sum over the atoms from the gas": -0.14}, "moments_muB": {"cell": 0.0, "O172": -0.23, "O170": 0.22}, "gap_eV": {"r²SCAN+rVV10": 0.37, "HSE06-D3(BJ)": 1.72}, "dipole_e_Å": 0.37}, {"state": "the path's start", "is": "a minimum", "energy_eV": -1.55, "lengths_Å": {"Al154–O170": 1.81, "C155–O172": 3.93, "Al154–C155": 3.9}, "stiff_vibrations_per_cm": [1395, 1412, 3074, 3262, 3263, 3418, 3449], "bonded_neighbours_Å": {"Al154": "O121 1.75, O162 1.78, O170 1.81, O114 1.89, O128 2.06", "C155": "H158 1.08, H156 1.08, H157 1.08", "O170": "O171 1.45, Al154 1.81", "O172": "O171 1.27"}, "bader_charges_e": {"Al154": 2.58, "C155": -0.15, "O170": -0.76, "O172": -0.21, "sum over the atoms from the gas": -0.9}, "moments_muB": {"cell": 0.0, "C155": -0.76, "O172": 0.52, "O171": 0.39}, "gap_eV": {"r²SCAN+rVV10": 2.05, "HSE06-D3(BJ)": 3.32}, "dipole_e_Å": 0.25}, {"state": "the saddle", "is": "a saddle", "energy_eV": -1.43, "lengths_Å": {"Al154–O170": 1.81, "C155–O172": 2.86, "Al154–C155": 3.63}, "angles_deg": {"C155–Al154–O170": 68, "Al154–C155–O172": 55}, "imaginary_wavenumber_per_cm": 60, "stiff_vibrations_per_cm": [1395, 1404, 3086, 3266, 3285, 3411, 3470], "bonded_neighbours_Å": {"Al154": "O121 1.76, O162 1.78, O170 1.81, O114 1.88, O128 2.06", "C155": "H156 1.08, H158 1.08, H157 1.08", "O170": "O171 1.44, Al154 1.81", "O172": "O171 1.28"}, "bader_charges_e": {"Al154": 2.59, "C155": -0.11, "O170": -0.74, "O172": -0.26, "sum over the atoms from the gas": -0.93}, "moments_muB": {"cell": 0.0, "C155": 0.74, "O172": -0.45, "O171": -0.36}, "gap_eV": {"r²SCAN+rVV10": 1.87, "HSE06-D3(BJ)": 2.97}, "dipole_e_Å": 0.27}, {"state": "the path's end", "is": "a minimum", "energy_eV": -3.65, "lengths_Å": {"Al154–O170": 1.86, "C155–O172": 1.43, "Al154–C155": 3.1}, "stiff_vibrations_per_cm": [1435, 1455, 1491, 3026, 3109, 3137, 3478, 3500], "bonded_neighbours_Å": {"Al154": "O121 1.77, O162 1.80, O170 1.86, O114 1.94, O128 2.04, O172 2.13", "C155": "H156 1.09, H158 1.09, H157 1.09, O172 1.43", "O170": "O171 1.41, Al154 1.86", "O172": "C155 1.43, O171 1.50, Al154 2.13"}, "bader_charges_e": {"Al154": 2.6, "C155": 0.5, "O170": -0.7, "O172": -0.72, "sum over the atoms from the gas": -1.51}, "gap_eV": {"r²SCAN+rVV10": 3.35, "HSE06-D3(BJ)": 5.13}, "dipole_e_Å": 0.56, "other_bonds_since_the_reactants": "Al154–O172 formed"}]}, "structures": {"about": "Positions in Å of the reacting groups and the atoms that hold them, with the vacuum along +z. The slab is periodic in its plane, so two bonded atoms may be printed a cell apart. The minima and saddles are r²SCAN+rVV10's.", "the path's start": "O114 1.58 6.72 12.69; O121 0.68 4.33 12.56; O128 3.09 4.74 12.63; Al154 1.49 5.22 13.83; C155 3.70 7.94 15.55; H156 3.47 6.91 15.80; H157 2.99 8.54 15.00; H158 4.60 8.39 15.95; O162 0.23 6.04 14.79; O170 2.32 4.58 15.30; O171 3.39 3.60 15.11; O172 4.55 4.12 15.17", "the saddle": "O114 1.57 6.73 12.72; O121 0.69 4.33 12.55; O128 3.08 4.74 12.62; Al154 1.49 5.23 13.83; C155 3.06 7.82 15.83; H156 2.45 7.09 16.33; H157 2.71 8.28 14.91; H158 4.01 8.10 16.26; O162 0.15 5.93 14.77; O170 2.32 4.55 15.30; O171 3.75 4.44 15.41; O172 4.38 5.44 14.92", "the path's end": "O114 1.57 6.69 12.68; O121 0.69 4.32 12.56; O128 3.10 4.72 12.62; Al154 1.55 5.16 13.87; C155 2.89 6.82 16.11; H156 2.07 6.42 16.70; H157 2.60 7.77 15.67; H158 3.80 6.93 16.70; O162 0.24 5.95 14.82; O170 2.17 3.92 15.11; O171 3.37 4.57 15.47; O172 3.16 5.98 14.99"}, "notes_on_the_results": {"doubts": ["Off the path, the search met a minimum at -1.39 eV in r²SCAN+rVV10, in which bonds have already changed (Al154–C155 parted). So there may be an easier way, and no value counts from it.", "At the path's start Al154–C155 parted already. No saddle was located for that, and one may lie higher.", "One of the potential's lowest adsorbed complexes reacted as DFT relaxed it, by this step or another, so there may be a way with no barrier, or a deeper well before the saddle.", "At the saddle none of the step's own bonds is clearly forming or breaking: each is either well beyond a bond's length or little changed by the unstable mode, in which O172 moves most. So it's either a very loose saddle or that of another motion on the way, such as a group's turning. Values that rest on it are this path's, and a better path may lie lower.", "The barrier counts from the path's start, in which a bond has already changed, and which lies 1.08 eV below the whole adsorbed gas."]}, "run_times": ["search for the lowest product with the learned potential PET-MAD and D3(BJ), 2 runs (172 to 174 atoms): 775 to 959 s each on 16 vCPUs (AMD EPYC).", "first guesses at the step's saddles with the learned potential PET-MAD and D3(BJ), 2 runs (172 to 174 atoms): 635 to 919 s each on 16 vCPUs (AMD EPYC).", "relaxations with a learned potential, and not DFT, 3 runs (169 to 172 atoms): 53 to 65 s each on one shared H100.", "checks of the proposed structures with the learned potential PET-MAD and D3(BJ), 3 runs (172 to 174 atoms): 32 to 432 s each on 8 vCPUs (AMD EPYC, Intel Xeon).", "r²SCAN+rVV10 relaxation in our DFT code, with the learned potential PET-MAD choosing the steps, 16 runs (154 to 172 atoms): 34 to 2,082 s each on 16 vCPUs (AMD EPYC, Intel Xeon).", "r²SCAN+rVV10 single point in our DFT code, with a search for lower electronic states, 19 runs (154 to 172 atoms): 43 to 437 s each on 16 vCPUs (AMD EPYC, Intel Xeon).", "r²SCAN+rVV10 relaxation of a molecule in our DFT code, with the learned potential PET-MAD choosing the steps, 3 runs (3 to 20 atoms): 18 to 55 s each on 8 vCPUs (AMD EPYC).", "r²SCAN+rVV10 single point of a molecule in our DFT code, with a search for lower electronic states, 3 runs (3 to 20 atoms): 31 to 55 s each on 8 vCPUs (AMD EPYC).", "search for the step's paths with the learned potential PET-MAD and D3(BJ) (172 atoms): 7,772 s on 16 vCPUs (AMD EPYC).", "searches for saddles and their ends with a learned potential, and not DFT, 3 runs (172 atoms): 31 to 693 s each on one shared H100.", "turning groups about their bonds, with no energies: 3 s on 4 vCPUs (AMD EPYC).", "r²SCAN+rVV10 search for saddles and their ends in our DFT code, with the learned potential PET-MAD choosing the steps, 3 runs (172 atoms): 2,392 to 8,369 s each on 16 vCPUs (AMD EPYC, Intel Xeon).", "rev-vdW-DF2 single point in our DFT code, with a search for lower electronic states, 3 runs (169 to 172 atoms): 38 to 326 s each on 16 vCPUs (AMD EPYC, Intel Xeon).", "RPBE single point in our DFT code, with a search for lower electronic states, 3 runs (169 to 172 atoms): 32 to 208 s each on 16 vCPUs (AMD EPYC, Intel Xeon).", "HSE06-D3(BJ) single point in our DFT code, with a search for lower electronic states, 2 runs (172 atoms): 18 to 20 s each on one H100.", "ωB97M-V single point in our DFT code, with a search for lower electronic states (172 atoms): 31 s on one H100.", "rev-vdW-DF2 single point of a molecule in our DFT code, with a search for lower electronic states (3 atoms): 19 s on 8 vCPUs (AMD EPYC).", "RPBE single point of a molecule in our DFT code, with a search for lower electronic states (3 atoms): 10 s on 8 vCPUs (AMD EPYC).", "HSE06-D3(BJ) single point of a molecule in our DFT code, with a search for lower electronic states (3 atoms): 12 s on 8 vCPUs (AMD EPYC).", "ωB97M-V single point of a molecule in our DFT code, with a search for lower electronic states (3 atoms): 31 s on 8 vCPUs (AMD EPYC).", "HSE06-D3(BJ) single point in our DFT code, with a search for lower electronic states (169 atoms): 17 s on one H200.", "ωB97M-V single point in our DFT code, with a search for lower electronic states (169 atoms): 23 s on one H200.", "rev-vdW-DF2 single points on 3 structures in our DFT code, with a search for lower electronic states (172 atoms): 376 s on 16 vCPUs (AMD EPYC).", "RPBE single points on 3 structures in our DFT code, with a search for lower electronic states (172 atoms): 282 s on 16 vCPUs (Intel Xeon).", "HSE06-D3(BJ) single points on 3 structures in our DFT code, with a search for lower electronic states (172 atoms): 42 s on one H100.", "ωB97M-V single points on 3 structures in our DFT code, with a search for lower electronic states (172 atoms): 88 s on one H100.", "r²SCAN+rVV10 force constants by finite differences in our DFT code, 5 runs (169 to 172 atoms): 493 to 3,801 s each on 16 vCPUs (AMD EPYC, Intel Xeon 6975P-C).", "r²SCAN+rVV10 force constants by finite differences in our DFT code (3 atoms): 103 s on 8 vCPUs (AMD EPYC)."]}